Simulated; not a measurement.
{"formula": "Ta2Nb2Rh", "space_group": "I4/mmm", "property": "optical response and colour of a metal", "method": {"name": "r²SCAN", "program": "dft", "known_error": "In our tests on 21 metals, its reflectance near 633 nm missed the measured one by 4 percentage points in the median, but by 19 to 28 in copper, TiN and AuAl₂, and in an earlier test by 38 in VN."}, "notes": ["The spectrum is that of independent particles, without local fields or spin–orbit coupling. The free electrons' damping isn't calculated, but taken as 0.1 eV. The transitions between bands are smeared by 0.1 eV, and their lifetimes, which would smooth peaks and dips, are left out.", "A reflectance is a flat surface's at normal incidence, and the colour is that of its mirror reflection in daylight. They and ε are means over polarisations. The film is free-standing and has that mean ε, and the sunlight is AM1.5G. The sphere is far smaller than the wavelength, and a value for a range is a mean over photon energy.", "The lowest plasmon is taken as the first energy at which ε₁ rises through zero with an ε₂ under 2, or under 5 if that zero is sharp. The strongest peak of energy loss can lie far higher. Over 8 eV ε₁ often grazes zero, so the plasmon can be many eV wide, and another zero could have counted. Its energy hasn't been tested against measurement."], "values": {"unscreened_plasma_energy_of_free_electrons_eV": 4.84, "least_unscreened_plasma_energy_over_polarisations_eV": 3.92, "polarisation_of_plasmon_and_onset": "across c", "lowest_plasmon_eV": 21.33, "interband_onset_eV": null, "reflectance_percent": {"450 nm": 53, "550 nm": 65, "633 nm": 69, "650 nm": 69}, "permittivity_at_633_nm": {"ε1": -14, "ε2": 27}, "interband_ε2": {"0.5 eV": 119, "0.75 eV": 79, "1 eV": 73, "1.25 eV": 64, "1.5 eV": 44, "2 eV": 25, "3 eV": 15, "5 eV": 14}, "plasmonic_quality_−ε1/ε2_at_633_nm": 0.51, "colour_CIELAB": {"L*": 84, "a*": -1, "b*": 9, "C*": 9}, "sunlight_absorbed_by_an_opaque_piece_percent": 32, "daylight_through_a_10_nm_film_percent": 18, "width_of_hyperbolic_range_eV": 0.0, "absorption_of_a_small_sphere_in_water_um2_per_um3": {"400 to 700 nm": 14, "700 to 1350 nm": 2.6}, "mean_interband_ε2_from_800_to_2500_nm": 73}, "structure": {"cell": {"a": 3.256, "c": 16.116}, "sites": [["Ta", "4e", 0, 0, 0.4033], ["Nb", "4e", 0, 0, 0.2003], ["Rh", "2a", 0, 0, 0]], "relaxed_in": "r²SCAN", "starting_structure": "a calculated one from the Alexandria database"}, "ground_state": {"method": "r²SCAN", "program": "dft", "energy_above_hull_meV_per_atom": 35, "magnetic_order": "none"}, "notes_on_the_results": {"notes": ["The free electrons' plasma energy is 4.84 eV (5.2 across c and 3.9 along c). The plasmon is given for light polarised across c, where the crystal conducts best. That polarisation's ε₁ first rises through zero at 3.92 eV, but with an ε₂ of 15 that is too damped to count as a plasmon. The lowest zero that is sharp, or has little loss, is the plasmon at 21.33 eV.", "For light polarised across c, the ε₂ of the transitions between bands is already over 1 at 0.3 eV, the lowest energy that is looked at, so no onset is given. A clear window, in which it stays under 1 just above the plasmon, is looked for only where the plasmon lies under 5 eV.", "At 633 nm, depending on the polarisation, it reflects 70% across c and 67% along c, a contrast of 3 points.", "The absorption of a small sphere of it in water has no strong, clear peak between 0.5 and 5 eV, but rises to 37 μm² per μm³ by 5 eV. The sphere's plasmon needs ε₁ near −3.5 and a small ε₂.", "From 2.92 eV to 3.91 eV, ε₁ is negative for one polarisation and positive for another, and that is the widest of several such stretches. But to count as hyperbolic it has to be larger in size than ε₂ in both, and no such range is 0.05 eV wide. Within that stretch it comes nearest at 3.32 eV, where ε is −1.7 + 15i across c and 1.4 + 16i along c."]}, "run_times": {"this_property": ["r²SCAN single point with independent-particle optics (5 atoms, 675 k-points, 87 bands, k·p interpolation between the k-points): 58 s on 4 vCPUs (AMD EPYC)."]}}